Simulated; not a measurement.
{"material": "amorphous SiO₂/largely crystalline HfO₂ with an oxide layer of 75% Eu and 25% Pr", "family": "dipole layers between amorphous silica and largely crystalline hafnia", "design": {"dopant": "Eu", "codopant": "Pr", "share": 25}, "added_cations_1e14_per_cm2": {"Eu": 5.44, "Pr": 1.81}, "method": "Learned potentials made this structure. NEP89 quenched the two films, and PET-MAD relaxed them, and then, with every mass set to 25 u, melted the middle of the stack at 5000 K, held it at 3200 K for 4.5 ps, cooled it to 1400 K in 9 ps and then to 100 K, and relaxed it. r²SCAN in VASP at 420 eV (PAW, Γ point, dipole correction) then relaxed it for up to 12 steps, towards 0.12 eV/Å. Atoms tagged 0 stayed where the potentials put them, and those tagged 2 moved as one body. A threshold shift is the vacuum step of a blank, which is the same stack with a layer of HfO₂, less this stack's. The learned potential is poor for open 4f shells, so it melted Y in place of Eu, and only the DFT relaxation tells the two apart. There Eu is trivalent, with its 4f electrons held in the core, so their levels are left out of the gap. The learned potential is poor for open 4f shells, so it melted La in place of Pr, and only the DFT relaxation tells the two apart. There Pr is trivalent, with its 4f electrons held in the core, so their levels are left out of the gap. Our DFT code has no PAW file of Eu, Gd or Yb with 4f in the core, so VASP calculated these cells. The undoped ones are our DFT code's.", "check_against_measurements": "This method missed its check: for six elements, differences between mean shifts were 0.32 V off, where 0.25 was allowed and predicting no change gives 0.44. That supports a large change's direction, and not its size. The other quantities are unchecked. No measured shift was compared for Eu. No measured shift was compared for Pr.", "limits": "There is no silicon channel, gate metal or fixed charge, and the layer was put at the interface by hand. The potentials have no explicit long-range electrostatics. PET-MAD's energies favour large dipoles more than r²SCAN's do, so it probably exaggerates differences between layers. The slab's free faces can set its gap. The melt's height is fixed by an assumed volume for each oxide, which the added thickness mostly repeats.", "note": "This is one small glass. Its step scatters from glass to glass by 0.6 to 1.2 V, depending on the layer, so only the mean of many is a prediction. A state's shares are of its weight inside VASP's PAW spheres, and another division would give other shares.", "caution": "Some of these results are doubtful; see the notes after them.", "zero_of_the_shifts": "The blank only adds HfO₂ to HfO₂, which should shift nothing, yet its vacuum step lies 0.26 ± 0.05 V from that of the stack with no layer, for an unknown cause. So the zero of these shifts is unsure by about that much, and those from the blank were mostly more negative than the measured ones.", "threshold_shift_of_all_cells_V": {"mean": -0.383, "standard_error": 0.066, "cells": 128, "mean_from_the_stack_with_no_layer": -0.118}, "r2SCAN": {"vacuum_step_hafnia_less_silica_eV": -1.77, "slab_gap_eV": 4.054, "highest_filled_state_shares": {"O": 0.87, "Si": 0.0, "Hf": 0.02, "Eu": 0.1, "Pr": 0.01}, "lowest_empty_state_shares": {"O": 0.14, "Si": 0.0, "Hf": 0.86, "Eu": 0.0, "Pr": 0.0}, "threshold_shift_V": 0.089, "largest_force_left_eV_per_angstrom": 0.28, "dopants": {"Eu": {"effective_coordination_number": 5.3, "oxygen_bond_angstrom": 2.306, "share_of_its_oxygens_on_Si": 0.28, "share_of_its_oxygens_on_Hf": 0.79}, "Pr": {"effective_coordination_number": 5.55, "oxygen_bond_angstrom": 2.388, "share_of_its_oxygens_on_Si": 0.36, "share_of_its_oxygens_on_Hf": 0.55}}, "Si_O_Si_bridges": 43, "oxygens_on_one_Si": 10, "O_O_bonds": 0}, "structure_from_the_learned_potentials": {"cell_angstrom": [10.5, 10.5, 30.0], "elements": "O O Si O O Si O Si Si O O O Si O O O O O O O O O O Si O O O O O Si Si O Si Si O O O O Si O O O O Si Si O Si Si Si O O Si Si O Si O O O Si O O O Si O Si O O Si O O O Si O O Hf O O O Hf O Hf O O O O O O Hf O O Hf O O O O O Hf O Hf O Hf O Hf O Hf Hf O Hf Hf Hf O Hf O O Hf O O Hf O Hf O Hf O O O O O O O O Hf Hf O Hf O O O O Hf O Hf O O O Eu O O O Eu Pr Pr O O Eu O O O O Eu O Eu O O Eu", "tags": "10111001000001111011110001100110010111100010001010000010110100100001101012122121121112211211112112221122221222212121212211221221111211122221121211111111111111111111", "positions_angstrom": [[7.079, 7.71, 11.98], [4.267, 9.809, 9.091], [1.58, 0.774, 12.119], [8.722, 0.883, 13.377], [0.403, 1.783, 11.679], [1.011, 0.326, 7.043], [6.202, 9.382, 7.17], [7.724, 0.362, 12.29], [4.406, 6.244, 7.512], [1.91, 1.123, 5.942], [3.037, 5.492, 7.903], [6.726, 3.792, 5.483], [10.164, 8.204, 6.931], [1.042, 6.47, 10.331], [8.383, 10.292, 16.378], [1.142, 9.965, 12.9], [8.94, 3.525, 11.706], [7.624, 4.59, 7.901], [2.559, 8.467, 10.376], [6.523, 9.997, 13.14], [2.481, 1.591, 13.263], [2.486, 0.499, 10.79], [8.337, 10.475, 8.161], [10.288, 6.881, 9.472], [7.386, 8.302, 9.209], [1.96, 3.924, 9.639], [8.33, 9.785, 11.209], [5.408, 3.419, 7.764], [9.9, 5.67, 8.466], [2.22, 7.131, 11.21], [9.049, 8.976, 15.717], [10.489, 1.35, 7.749], [3.357, 1.663, 6.469], [2.417, 4.398, 11.098], [8.288, 2.269, 6.829], [1.08, 4.285, 12.018], [3.559, 3.386, 11.682], [10.367, 3.106, 13.978], [7.976, 8.269, 10.728], [9.252, 4.658, 5.979], [2.946, 2.609, 7.75], [0.332, 9.541, 6.318], [3.219, 5.833, 11.174], [2.288, 4.052, 8.078], [7.985, 3.82, 6.51], [8.599, 2.178, 9.465], [7.838, 2.817, 10.732], [4.647, 9.438, 7.55], [2.742, 9.901, 9.633], [0.233, 6.815, 6.296], [1.908, 10.267, 8.268], [6.268, 4.406, 8.754], [8.918, 1.454, 8.067], [4.84, 5.424, 6.146], [3.583, 2.819, 13.177], [10.433, 8.205, 8.545], [1.95, 7.333, 12.775], [6.674, 3.854, 10.215], [7.622, 9.087, 7.824], [9.197, 7.227, 10.618], [4.16, 0.255, 6.696], [5.475, 5.844, 8.721], [10.412, 3.183, 12.374], [4.175, 7.852, 7.302], [10.364, 5.351, 6.934], [8.543, 8.26, 6.771], [1.026, 4.237, 7.077], [7.038, 8.42, 13.455], [8.465, 8.515, 14.227], [4.233, 2.712, 5.552], [7.058, 1.608, 11.485], [5.255, 3.833, 6.168], [0.024, 2.543, 18.967], [6.704, 0.741, 24.457], [6.865, 2.419, 20.363], [6.707, 4.241, 24.467], [1.453, 0.739, 24.458], [5.551, 0.712, 20.866], [2.748, 9.482, 24.089], [3.083, 6.152, 19.039], [7.083, 5.875, 20.328], [9.474, 2.489, 22.698], [0.789, 4.227, 16.803], [4.746, 7.293, 16.899], [2.862, 4.223, 20.729], [9.146, 7.741, 24.51], [6.752, 5.988, 22.505], [4.786, 3.19, 15.744], [5.644, 4.256, 20.872], [6.749, 9.491, 22.5], [4.235, 4.172, 19.229], [8.063, 7.937, 20.296], [3.739, 4.442, 17.121], [5.514, 7.689, 20.771], [6.753, 2.497, 22.503], [0.559, 5.944, 18.635], [9.64, 4.266, 18.426], [1.501, 5.985, 22.505], [2.751, 2.485, 24.091], [6.705, 7.742, 24.459], [6.825, 9.524, 20.373], [0.307, 4.329, 20.821], [8.0, 9.488, 24.084], [4.221, 9.484, 22.698], [0.087, 0.739, 22.984], [8.001, 2.487, 24.088], [5.723, 9.434, 18.71], [8.001, 5.988, 24.091], [2.75, 5.983, 24.093], [0.086, 7.738, 22.985], [3.894, 7.735, 24.516], [4.558, 7.73, 18.825], [3.899, 4.233, 24.517], [8.395, 3.994, 16.96], [5.335, 7.735, 22.988], [0.652, 7.698, 20.782], [4.223, 5.985, 22.705], [1.605, 8.599, 14.281], [1.453, 7.735, 24.461], [0.09, 4.238, 22.988], [5.558, 2.609, 18.85], [1.51, 9.66, 20.382], [9.146, 0.735, 24.509], [9.472, 9.489, 22.692], [5.759, 5.829, 18.836], [3.894, 0.73, 24.511], [1.503, 2.495, 22.504], [3.188, 3.856, 14.385], [2.921, 2.616, 18.844], [0.282, 0.75, 20.897], [2.07, 5.626, 17.169], [5.34, 4.237, 22.992], [10.319, 1.583, 16.389], [1.539, 2.468, 20.358], [3.082, 9.045, 19.179], [4.226, 2.488, 22.704], [1.499, 9.486, 22.502], [9.149, 4.236, 24.511], [5.335, 0.735, 22.986], [8.412, 5.951, 18.765], [1.597, 5.815, 20.479], [1.456, 4.238, 24.466], [5.702, 4.92, 15.246], [9.474, 5.988, 22.701], [4.186, 0.743, 18.963], [2.096, 6.809, 15.617], [0.151, 9.07, 15.531], [0.302, 9.567, 18.762], [9.592, 0.708, 18.194], [7.078, 6.06, 16.71], [8.43, 2.129, 15.238], [8.768, 7.75, 16.781], [8.121, 3.925, 20.039], [4.871, 0.24, 14.854], [6.025, 7.748, 14.46], [6.148, 1.76, 15.96], [2.739, 0.765, 20.53], [4.962, 2.202, 13.73], [1.438, 2.539, 15.518], [3.461, 9.057, 14.663], [9.694, 7.705, 18.851], [7.896, 0.707, 19.749], [3.472, 1.539, 16.049], [4.225, 6.693, 14.893]]}, "structure_after_r2SCAN": {"cell_angstrom": [10.5, 10.5, 30.0], "elements": "O O Si O O Si O Si Si O O O Si O O O O O O O O O O Si O O O O O Si Si O Si Si O O O O Si O O O O Si Si O Si Si Si O O Si Si O Si O O O Si O O O Si O Si O O Si O O O Si O O Hf O O O Hf O Hf O O O O O O Hf O O Hf O O O O O Hf O Hf O Hf O Hf O Hf Hf O Hf Hf Hf O Hf O O Hf O O Hf O Hf O Hf O O O O O O O O Hf Hf O Hf O O O O Hf O Hf O O O Eu O O O Eu Pr Pr O O Eu O O O O Eu O Eu O O Eu", "tags": "10111001000001111011110001100110010111100010001010000010110100100001101012122121121112211211112112221122221222212121212211221221111211122221121211111111111111111111", "positions_angstrom": [[6.851, 7.606, 11.813], [4.267, 9.809, 9.091], [1.385, 0.659, 12.054], [8.553, 0.825, 13.321], [0.263, 1.734, 11.608], [1.011, 0.326, 7.043], [6.202, 9.382, 7.17], [7.582, 0.289, 12.221], [4.406, 6.244, 7.512], [1.91, 1.123, 5.942], [3.037, 5.492, 7.903], [6.726, 3.792, 5.483], [10.164, 8.204, 6.931], [1.019, 6.513, 10.398], [7.902, 10.265, 16.025], [0.874, 9.801, 12.695], [8.835, 3.492, 11.724], [7.624, 4.59, 7.901], [2.648, 8.376, 10.305], [6.314, 9.944, 12.978], [2.23, 1.448, 13.25], [2.384, 0.406, 10.788], [8.337, 10.475, 8.161], [10.288, 6.881, 9.472], [7.386, 8.302, 9.209], [1.915, 3.911, 9.622], [8.261, 9.687, 11.229], [5.408, 3.419, 7.764], [9.9, 5.67, 8.466], [2.289, 7.09, 11.206], [8.68, 8.951, 15.471], [10.489, 1.35, 7.749], [3.357, 1.663, 6.469], [2.36, 4.292, 11.106], [8.288, 2.269, 6.829], [0.996, 4.232, 11.986], [3.442, 3.208, 11.677], [10.258, 3.078, 13.94], [7.919, 8.187, 10.714], [9.252, 4.658, 5.979], [2.946, 2.609, 7.75], [0.332, 9.541, 6.318], [3.19, 5.709, 11.204], [2.288, 4.052, 8.078], [7.985, 3.82, 6.51], [8.599, 2.178, 9.465], [7.778, 2.776, 10.709], [4.647, 9.438, 7.55], [2.736, 9.852, 9.621], [0.233, 6.815, 6.296], [1.908, 10.267, 8.268], [6.268, 4.406, 8.754], [8.918, 1.454, 8.067], [4.84, 5.424, 6.146], [3.396, 2.596, 13.162], [10.433, 8.205, 8.545], [2.232, 7.384, 12.793], [6.639, 3.84, 10.21], [7.622, 9.087, 7.824], [9.155, 7.168, 10.607], [4.16, 0.255, 6.696], [5.475, 5.844, 8.721], [10.325, 3.135, 12.341], [4.175, 7.852, 7.302], [10.364, 5.351, 6.934], [8.543, 8.26, 6.771], [1.026, 4.237, 7.077], [6.701, 8.334, 13.26], [8.121, 8.346, 14.035], [4.233, 2.712, 5.552], [6.965, 1.544, 11.386], [5.255, 3.833, 6.168], [-0.57, 2.612, 18.764], [6.119, 0.806, 24.174], [6.24, 2.458, 20.092], [6.122, 4.306, 24.184], [0.868, 0.804, 24.174], [4.946, 0.779, 20.592], [2.164, 9.547, 23.805], [2.587, 6.192, 18.798], [6.55, 5.852, 20.086], [8.89, 2.554, 22.415], [0.317, 4.278, 16.658], [4.304, 7.249, 16.629], [2.291, 4.269, 20.474], [8.561, 7.806, 24.226], [6.168, 6.053, 22.222], [4.6, 3.098, 15.717], [5.042, 4.293, 20.607], [6.164, 9.556, 22.217], [3.658, 4.246, 18.968], [7.415, 7.989, 20.049], [3.248, 4.494, 16.842], [4.862, 7.825, 20.504], [6.168, 2.562, 22.22], [0.075, 6.032, 18.394], [9.183, 4.361, 18.186], [0.916, 6.05, 22.222], [2.166, 2.55, 23.808], [6.12, 7.807, 24.175], [6.172, 9.573, 20.11], [-0.266, 4.435, 20.543], [7.416, 9.553, 23.8], [3.636, 9.549, 22.415], [-0.498, 0.804, 22.7], [7.417, 2.552, 23.804], [5.186, 9.472, 18.353], [7.416, 6.053, 23.807], [2.165, 6.048, 23.81], [-0.499, 7.803, 22.701], [3.31, 7.8, 24.232], [4.038, 7.768, 18.529], [3.314, 4.298, 24.234], [7.983, 4.096, 16.701], [4.75, 7.8, 22.704], [0.122, 7.762, 20.544], [3.639, 6.05, 22.421], [1.381, 8.626, 14.229], [0.868, 7.8, 24.177], [-0.495, 4.303, 22.705], [4.982, 2.723, 18.517], [1.01, 9.725, 20.119], [8.561, 0.8, 24.225], [8.888, 9.554, 22.409], [5.242, 5.878, 18.607], [3.309, 0.795, 24.228], [0.919, 2.56, 22.221], [3.011, 3.708, 14.303], [2.258, 2.771, 18.513], [-0.282, 0.798, 20.63], [1.6, 5.683, 16.951], [4.755, 4.302, 22.708], [9.974, 1.549, 16.263], [0.963, 2.53, 20.091], [2.539, 9.037, 18.92], [3.641, 2.553, 22.421], [0.914, 9.551, 22.218], [8.564, 4.301, 24.228], [4.75, 0.8, 22.702], [7.909, 5.962, 18.583], [1.069, 5.878, 20.226], [0.872, 4.303, 24.182], [5.422, 4.816, 15.098], [8.889, 6.053, 22.418], [3.589, 0.803, 18.485], [1.692, 6.796, 15.373], [-0.215, 9.049, 15.339], [-0.167, 9.649, 18.51], [8.994, 0.743, 18.023], [6.615, 6.132, 16.543], [8.228, 2.227, 15.035], [8.327, 7.766, 16.56], [7.511, 3.951, 19.817], [4.933, -0.012, 15.027], [5.568, 7.784, 14.234], [6.054, 1.815, 15.951], [2.159, 0.863, 20.165], [4.737, 1.963, 13.804], [1.251, 2.503, 15.627], [3.036, 9.34, 14.815], [9.156, 7.785, 18.67], [7.255, 0.755, 19.534], [3.371, 1.454, 16.235], [3.825, 6.405, 14.549]]}, "notes_on_the_results": {"known_limit": "Where our DFT code holds a lanthanide's 4f shell in the core, it uses pslibrary's PAW files with an added f projector. That projector was set by agreement with VASP, so a repeat in VASP isn't wholly independent. "}, "run_times": ["melt and quench of 2 cells with the learned potential PET-MAD, 64 runs (164 atoms): 2,054 to 5,279 s each on 4 vCPUs (AMD EPYC, Intel Xeon).", "r²SCAN relaxation in VASP, 128 runs (164 atoms): 1,186 to 5,922 s each on 16 vCPUs (AMD EPYC, Intel Xeon).", "HSE06 single point in VASP, 4 runs (164 atoms): 1,214 to 2,394 s each on 16 vCPUs (AMD EPYC)."]}